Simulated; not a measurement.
{"material": "amorphous Al₀.₆Nd₀.₄O₁.₀₉N₀.₂₇ on GaN", "family": "amorphous insulators on GaN and silicon carbide", "design": {"channel": "GaN", "host": "Al", "guest": "Nd", "share": 0.4, "nitrogen": 0.2}, "what": "one periodic stack of amorphous Al₀.₆Nd₀.₄O₁.₀₉N₀.₂₇ and GaN(0001), with two interfaces", "formula": "Al30Ga120Nd20H18N136O60", "method": "Quenched from the melt with the learned potential PET-MAD, and partly relaxed in r²SCAN (our DFT code) with the channel's inner planes held. The barriers use this stack's line-up, HSE06 edges for the channel, and dielectric-dependent PBE0 edges for the vibrating glass. The channel is two mirrored halves, whose backs are capped with hydrogen and face each other across a gap.", "check_against_measurements": {"summary": "Barriers for holes were compared with 18 photoemission values from three groups, mostly of simple oxides on GaN. A change of insulator within one group's values was 0.63 eV off, against 1.03 eV for predicting no change, but among the metal oxides alone it was hardly better than predicting no change. Barriers for electrons failed the same check (1.6 eV off, no better than no change), and oxynitrides, the interface's own dipole and the other properties are unchecked.", "properties": {"barrier for holes": {"bar": "missed, with an error in a change of 0.63 eV, where 0.5 was allowed and predicting no change gives 1.03", "least_change_taken_as_resolved": "0.65 eV"}}, "failed": {"barrier for electrons": "an error in a change of 1.63 eV, against a bar of 0.50 and 1.60 for predicting no change"}}, "known_limit": "Against 12 measured cases on GaN and SiC, ten of this method's conduction edges were within about 0.8 eV, as often high as low. MgO's was about 3 eV too low, and that of an oxide of Al and Ti 1.5 eV too high. So a change in the barrier for electrons between insulators was no better than predicting none. Where our DFT code holds a lanthanide's 4f shell in the core, it uses pslibrary's PAW files with an added f projector. That projector was set by agreement with VASP, so a repeat in VASP isn't wholly independent.", "caveats": ["The learned potential treated Nd as La. DFT has Nd with its 4f shell in the core, so the edges leave out any 4f levels.", "By our own rule, a cell is partly crystallised if its cations' strongest Bragg peak is over half a perfect crystal's. Glassy ones have 0.15 to 0.4 of it, and some lie between.", "The hybrid's gaps of these glasses can miss those of real films by about 2 eV either way. Silica's is 9.9 eV against a measured 8.9 (Afanas'ev and Stesmans, 2000), and MgO's barriers on GaN are 2.3 eV for holes and 0.1 for electrons, against a measured 1.2 and 2.8 (Supardan and colleagues, 2019)."], "against_photoemission": "This very pair wasn't compared. In the check's Al₂O₃ on GaN, the insulator's conduction edge over the channel's valence edge is 0.13 eV above the median of 3 series of measurements (whose values span 0.8 eV), and the barrier for holes is within 0.1 eV of the median of 2 series of measurements (whose values span 0.8 eV). In the check's Al₀.₆₄Ti₀.₃₆O₁.₆₈ on GaN, the insulator's conduction edge over the channel's valence edge is 1.55 eV above one group's measured value, and the barrier for holes is 0.66 eV above one group's measured value. Nitrogen moves the valence edge, and this design may miss by another amount.", "quench_ps": 13.8, "partly_crystallised": false, "strongest_bragg_peak_of_the_cations": 0.198, "barriers_ev": {"electrons": 2.391, "holes": -0.786}, "r2scan_gap_at_one_k_point_ev": 0.634, "largest_force_left_ev_angstrom": 0.16, "structure_from_learned_potential": {"lattice_angstrom": [[9.567, 5.524, 0.0], [-9.567, 5.524, 0.0], [0.0, 0.0, 48.342]], "sites_fractional": [["Ga", 0.987, 0.4938, 0.5827], ["Ga", 0.1665, 0.8334, 0.5815], ["Ga", 0.0019, 0.9973, 0.581], ["Ga", 0.1651, 0.3313, 0.5788], ["Ga", 0.3305, 0.6642, 0.5735], ["Ga", 0.3324, 0.169, 0.5786], ["Ga", 0.503, 0.5032, 0.5791], ["Ga", 0.6751, 0.8387, 0.5835], ["Ga", 0.4982, 0.9997, 0.5732], ["Ga", 0.66, 0.3265, 0.5798], ["Ga", 0.8298, 0.6639, 0.5801], ["Ga", 0.8341, 0.1595, 0.5796], ["N", 0.1605, 0.6614, 0.569], ["N", 0.3331, 0.0018, 0.5661], ["N", 0.1664, 0.167, 0.5658], ["N", 0.3342, 0.5, 0.5662], ["N", 0.5005, 0.8322, 0.5681], ["N", 0.4986, 0.3346, 0.5665], ["N", 0.6659, 0.6693, 0.567], ["N", 0.8351, 0.9962, 0.5658], ["N", 0.6676, 0.1637, 0.5667], ["N", 0.8272, 0.4955, 0.5669], ["N", 0.9989, 0.8268, 0.5671], ["N", 0.9983, 0.3347, 0.568], ["Ga", 0.1631, 0.6658, 0.5265], ["Ga", 0.3315, 0.0003, 0.5255], ["Ga", 0.1656, 0.1659, 0.5261], ["Ga", 0.3336, 0.498, 0.5254], ["Ga", 0.5027, 0.8333, 0.5255], ["Ga", 0.5, 0.3336, 0.5262], ["Ga", 0.6674, 0.6677, 0.5268], ["Ga", 0.834, 0.9991, 0.5265], ["Ga", 0.6691, 0.1684, 0.5257], ["Ga", 0.8329, 0.5001, 0.5267], ["Ga", 0.9991, 0.8328, 0.5269], ["Ga", 0.9997, 0.3339, 0.527], ["N", 0.0, 0.5, 0.5134], ["N", 0.1667, 0.8333, 0.5134], ["N", 0.0, 0.0, 0.5134], ["N", 0.1667, 0.3333, 0.5134], ["N", 0.3333, 0.6667, 0.5134], ["N", 0.3333, 0.1667, 0.5134], ["N", 0.5, 0.5, 0.5134], ["N", 0.6667, 0.8333, 0.5134], ["N", 0.5, 0.0, 0.5134], ["N", 0.6667, 0.3333, 0.5134], ["N", 0.8333, 0.6667, 0.5134], ["N", 0.8333, 0.1667, 0.5134], ["Ga", 0.0, 0.5, 0.4729], ["Ga", 0.1667, 0.8333, 0.4729], ["Ga", 0.0, 0.0, 0.4729], ["Ga", 0.1667, 0.3333, 0.4729], ["Ga", 0.3333, 0.6667, 0.4729], ["Ga", 0.3333, 0.1667, 0.4729], ["Ga", 0.5, 0.5, 0.4729], ["Ga", 0.6667, 0.8333, 0.4729], ["Ga", 0.5, 0.0, 0.4729], ["Ga", 0.6667, 0.3333, 0.4729], ["Ga", 0.8333, 0.6667, 0.4729], ["Ga", 0.8333, 0.1667, 0.4729], ["N", 0.1667, 0.6667, 0.4597], ["N", 0.3333, 1.0, 0.4597], ["N", 0.1667, 0.1667, 0.4597], ["N", 0.3333, 0.5, 0.4597], ["N", 0.5, 0.8333, 0.4597], ["N", 0.5, 0.3333, 0.4597], ["N", 0.6667, 0.6667, 0.4597], ["N", 0.8333, 1.0, 0.4597], ["N", 0.6667, 0.1667, 0.4597], ["N", 0.8333, 0.5, 0.4597], ["N", 0.0, 0.8333, 0.4597], ["N", 1.0, 0.3333, 0.4597], ["Ga", 0.1667, 0.6667, 0.4192], ["Ga", 0.3333, 1.0, 0.4192], ["Ga", 0.1667, 0.1667, 0.4192], ["Ga", 0.3333, 0.5, 0.4192], ["Ga", 0.5, 0.8333, 0.4192], ["Ga", 0.5, 0.3333, 0.4192], ["Ga", 0.6667, 0.6667, 0.4192], ["Ga", 0.8333, 1.0, 0.4192], ["Ga", 0.6667, 0.1667, 0.4192], ["Ga", 0.8333, 0.5, 0.4192], ["Ga", 0.0, 0.8333, 0.4192], ["Ga", 1.0, 0.3333, 0.4192], ["N", 0.0, 0.5, 0.406], ["N", 0.1667, 0.8333, 0.406], ["N", 0.0, 0.0, 0.406], ["N", 0.1667, 0.3333, 0.406], ["N", 0.3333, 0.6667, 0.406], ["N", 0.3333, 0.1667, 0.406], ["N", 0.5, 0.5, 0.406], ["N", 0.6667, 0.8333, 0.406], ["N", 0.5, 0.0, 0.406], ["N", 0.6667, 0.3333, 0.406], ["N", 0.8333, 0.6667, 0.406], ["N", 0.8333, 0.1667, 0.406], ["Ga", 0.0, 0.5, 0.3655], ["Ga", 0.1667, 0.8333, 0.3655], ["Ga", 0.0, 0.0, 0.3655], ["Ga", 0.1667, 0.3333, 0.3655], ["Ga", 0.3333, 0.6667, 0.3655], ["Ga", 0.3333, 0.1667, 0.3655], ["Ga", 0.5, 0.5, 0.3655], ["Ga", 0.6667, 0.8333, 0.3655], ["Ga", 0.5, 0.0, 0.3655], ["Ga", 0.6667, 0.3333, 0.3655], ["Ga", 0.8333, 0.6667, 0.3655], ["Ga", 0.8333, 0.1667, 0.3655], ["N", 0.1667, 0.6667, 0.3523], ["N", 0.3333, 1.0, 0.3523], ["N", 0.1667, 0.1667, 0.3523], ["N", 0.3333, 0.5, 0.3523], ["N", 0.5, 0.8333, 0.3523], ["N", 0.5, 0.3333, 0.3523], ["N", 0.6667, 0.6667, 0.3523], ["N", 0.8333, 1.0, 0.3523], ["N", 0.6667, 0.1667, 0.3523], ["N", 0.8333, 0.5, 0.3523], ["N", 0.0, 0.8333, 0.3523], ["N", 1.0, 0.3333, 0.3523], ["H", 0.3333, 1.0, 0.3312], ["H", 0.1667, 0.1667, 0.3312], ["H", 0.3333, 0.5, 0.3312], ["H", 0.5, 0.8333, 0.3312], ["H", 0.6667, 0.6667, 0.3312], ["H", 0.6667, 0.1667, 0.3312], ["H", 0.8333, 0.5, 0.3312], ["H", 0.0, 0.8333, 0.3312], ["H", 1.0, 0.3333, 0.3312], ["Ga", 0.9994, 0.5018, 0.998], ["Ga", 0.1634, 0.8327, 0.0014], ["Ga", 0.9993, 0.0005, 0.9994], ["Ga", 0.1662, 0.3347, 0.0028], ["Ga", 0.3341, 0.6642, 0.9994], ["Ga", 0.3316, 0.1668, 0.0019], ["Ga", 0.4976, 0.496, 0.0009], ["Ga", 0.6692, 0.8358, 0.9969], ["Ga", 0.5019, 0.0028, 0.0071], ["Ga", 0.6669, 0.3381, 0.9983], ["Ga", 0.8294, 0.6674, 0.9986], ["Ga", 0.8366, 0.1698, 0.0001], ["N", 0.1692, 0.6679, 0.0124], ["N", 0.3324, 0.9991, 0.0137], ["N", 0.1656, 0.1661, 0.014], ["N", 0.3337, 0.5002, 0.0144], ["N", 0.5018, 0.8343, 0.0118], ["N", 0.4992, 0.3307, 0.014], ["N", 0.6619, 0.6674, 0.0123], ["N", 0.8323, 0.0013, 0.0127], ["N", 0.6695, 0.1697, 0.013], ["N", 0.8321, 0.5021, 0.0133], ["N", 0.9986, 0.8352, 0.014], ["N", 0.9996, 0.3366, 0.0138], ["Ga", 0.1663, 0.6657, 0.0533], ["Ga", 0.3315, 0.9996, 0.0549], ["Ga", 0.1658, 0.166, 0.0542], ["Ga", 0.3338, 0.5, 0.0543], ["Ga", 0.5007, 0.8312, 0.0539], ["Ga", 0.5009, 0.3335, 0.054], ["Ga", 0.6669, 0.667, 0.053], ["Ga", 0.8333, 0.9999, 0.0532], ["Ga", 0.6695, 0.1698, 0.0543], ["Ga", 0.8336, 0.5009, 0.0531], ["Ga", 0.9988, 0.8332, 0.0538], ["Ga", 0.9998, 0.3346, 0.0539], ["N", 0.0, 0.5, 0.067], ["N", 0.1667, 0.8333, 0.067], ["N", 0.0, 0.0, 0.067], ["N", 0.1667, 0.3333, 0.067], ["N", 0.3333, 0.6667, 0.067], ["N", 0.3333, 0.1667, 0.067], ["N", 0.5, 0.5, 0.067], ["N", 0.6667, 0.8333, 0.067], ["N", 0.5, 0.0, 0.067], ["N", 0.6667, 0.3333, 0.067], ["N", 0.8333, 0.6667, 0.067], ["N", 0.8333, 0.1667, 0.067], ["Ga", 0.0, 0.5, 0.1074], ["Ga", 0.1667, 0.8333, 0.1074], ["Ga", 0.0, 0.0, 0.1074], ["Ga", 0.1667, 0.3333, 0.1074], ["Ga", 0.3333, 0.6667, 0.1074], ["Ga", 0.3333, 0.1667, 0.1074], ["Ga", 0.5, 0.5, 0.1074], ["Ga", 0.6667, 0.8333, 0.1074], ["Ga", 0.5, 0.0, 0.1074], ["Ga", 0.6667, 0.3333, 0.1074], ["Ga", 0.8333, 0.6667, 0.1074], ["Ga", 0.8333, 0.1667, 0.1074], ["N", 0.1667, 0.6667, 0.1207], ["N", 0.3333, 1.0, 0.1207], ["N", 0.1667, 0.1667, 0.1207], ["N", 0.3333, 0.5, 0.1207], ["N", 0.5, 0.8333, 0.1207], ["N", 0.5, 0.3333, 0.1207], ["N", 0.6667, 0.6667, 0.1207], ["N", 0.8333, 1.0, 0.1207], ["N", 0.6667, 0.1667, 0.1207], ["N", 0.8333, 0.5, 0.1207], ["N", 0.0, 0.8333, 0.1207], ["N", 1.0, 0.3333, 0.1207], ["Ga", 0.1667, 0.6667, 0.1612], ["Ga", 0.3333, 1.0, 0.1612], ["Ga", 0.1667, 0.1667, 0.1612], ["Ga", 0.3333, 0.5, 0.1612], ["Ga", 0.5, 0.8333, 0.1612], ["Ga", 0.5, 0.3333, 0.1612], ["Ga", 0.6667, 0.6667, 0.1612], ["Ga", 0.8333, 1.0, 0.1612], ["Ga", 0.6667, 0.1667, 0.1612], ["Ga", 0.8333, 0.5, 0.1612], ["Ga", 0.0, 0.8333, 0.1612], ["Ga", 1.0, 0.3333, 0.1612], ["N", 0.0, 0.5, 0.1744], ["N", 0.1667, 0.8333, 0.1744], ["N", 0.0, 0.0, 0.1744], ["N", 0.1667, 0.3333, 0.1744], ["N", 0.3333, 0.6667, 0.1744], ["N", 0.3333, 0.1667, 0.1744], ["N", 0.5, 0.5, 0.1744], ["N", 0.6667, 0.8333, 0.1744], ["N", 0.5, 0.0, 0.1744], ["N", 0.6667, 0.3333, 0.1744], ["N", 0.8333, 0.6667, 0.1744], ["N", 0.8333, 0.1667, 0.1744], ["Ga", 0.0, 0.5, 0.2149], ["Ga", 0.1667, 0.8333, 0.2149], ["Ga", 0.0, 0.0, 0.2149], ["Ga", 0.1667, 0.3333, 0.2149], ["Ga", 0.3333, 0.6667, 0.2149], ["Ga", 0.3333, 0.1667, 0.2149], ["Ga", 0.5, 0.5, 0.2149], ["Ga", 0.6667, 0.8333, 0.2149], ["Ga", 0.5, 0.0, 0.2149], ["Ga", 0.6667, 0.3333, 0.2149], ["Ga", 0.8333, 0.6667, 0.2149], ["Ga", 0.8333, 0.1667, 0.2149], ["N", 0.1667, 0.6667, 0.2281], ["N", 0.3333, 1.0, 0.2281], ["N", 0.1667, 0.1667, 0.2281], ["N", 0.3333, 0.5, 0.2281], ["N", 0.5, 0.8333, 0.2281], ["N", 0.5, 0.3333, 0.2281], ["N", 0.6667, 0.6667, 0.2281], ["N", 0.8333, 1.0, 0.2281], ["N", 0.6667, 0.1667, 0.2281], ["N", 0.8333, 0.5, 0.2281], ["N", 0.0, 0.8333, 0.2281], ["N", 1.0, 0.3333, 0.2281], ["H", 0.3333, 1.0, 0.2492], ["H", 0.1667, 0.1667, 0.2492], ["H", 0.3333, 0.5, 0.2492], ["H", 0.5, 0.8333, 0.2492], ["H", 0.6667, 0.6667, 0.2492], ["H", 0.6667, 0.1667, 0.2492], ["H", 0.8333, 0.5, 0.2492], ["H", 0.0, 0.8333, 0.2492], ["H", 1.0, 0.3333, 0.2492], ["Al", 0.1678, 0.0051, 0.9482], ["Al", 0.2774, 0.2084, 0.8368], ["O", 0.3757, 0.1563, 0.7135], ["O", 0.9478, 0.1311, 0.7543], ["O", 0.4828, 0.3444, 0.9145], ["N", 0.0668, 0.4188, 0.7639], ["N", 0.8333, 0.4535, 0.8071], ["O", 0.4655, 0.6516, 0.8466], ["O", 0.5731, 0.6438, 0.9098], ["O", 0.3784, 0.5379, 0.7768], ["Al", 0.0169, 0.8292, 0.898], ["Al", 0.8222, 0.3386, 0.9484], ["O", 0.5328, 0.9566, 0.834], ["Nd", 0.1061, 0.5305, 0.9103], ["O", 0.5646, 0.5109, 0.7125], ["O", 0.7051, 0.1898, 0.7242], ["Al", 0.8021, 0.8857, 0.8782], ["O", 0.3602, 0.6416, 0.9626], ["O", 0.7813, 0.6158, 0.6179], ["O", 0.8666, 0.204, 0.961], ["Nd", 0.217, 0.6612, 0.7606], ["Al", 0.5111, 0.0926, 0.85], ["O", 0.6765, 0.2394, 0.8448], ["N", 0.1704, 0.9955, 0.9103], ["O", 0.9216, 0.7286, 0.8144], ["O", 0.8397, 0.5829, 0.7095], ["O", 0.2466, 0.2326, 0.8706], ["Al", 0.5926, 0.8359, 0.8443], ["O", 0.523, 0.0219, 0.6713], ["O", 0.6934, 0.8567, 0.9586], ["N", 0.984, 0.5099, 0.9592], ["Al", 0.9957, 0.7013, 0.7248], ["O", 0.4945, 0.5064, 0.6187], ["O", 0.2301, 0.0138, 0.6651], ["O", 0.384, 0.1278, 0.8313], ["N", 0.6633, 0.0453, 0.7769], ["O", 0.4386, 0.0316, 0.8815], ["Al", 0.1198, 0.1258, 0.8946], ["O", 0.1969, 0.3582, 0.6166], ["N", 0.0211, 0.0007, 0.6189], ["Nd", 0.3076, 0.8516, 0.688], ["Nd", 0.6592, 0.9046, 0.6821], ["O", 0.8376, 0.3426, 0.9125], ["O", 0.3276, 0.1827, 0.6176], ["O", 0.3355, 0.3226, 0.6648], ["O", 0.8434, 0.135, 0.6163], ["Nd", 0.8864, 0.5532, 0.8519], ["O", 0.1168, 0.083, 0.8208], ["O", 0.167, 0.3357, 0.9638], ["Al", 0.5161, 0.9164, 0.7979], ["O", 0.1099, 0.4184, 0.6845], ["O", 0.9694, 0.046, 0.8722], ["N", 0.784, 0.8731, 0.8386], ["Al", 0.8679, 0.9992, 0.6331], ["N", 0.839, 0.8536, 0.7743], ["Nd", 0.8612, 0.2677, 0.7952], ["Nd", 0.5006, 0.7868, 0.9215], ["O", 0.4149, 0.7238, 0.6857], ["Nd", 0.1922, 0.2961, 0.7722], ["Al", 0.0152, 0.1878, 0.9491], ["Al", 0.0091, 0.8853, 0.758], ["O", 0.2084, 0.874, 0.6174], ["O", 0.3692, 0.3778, 0.8213], ["Al", 0.6591, 0.6648, 0.6322], ["O", 0.41, 0.9547, 0.7372], ["O", 0.3322, 0.8506, 0.7932], ["N", 0.656, 0.8908, 0.7314], ["Al", 0.9533, 0.0464, 0.8357], ["Nd", 0.4873, 0.1965, 0.6618], ["N", 0.0246, 0.7213, 0.7634], ["Nd", 0.1759, 0.8976, 0.8147], ["Nd", 0.3437, 0.4922, 0.6944], ["O", 0.0157, 0.874, 0.7206], ["O", 0.1155, 0.8292, 0.8668], ["Nd", 0.8415, 0.216, 0.876], ["N", 0.8546, 0.8233, 0.9073], ["N", 0.6532, 0.3236, 0.9594], ["Al", 0.3507, 0.0762, 0.7471], ["Al", 0.844, 0.851, 0.9456], ["O", 0.989, 0.6716, 0.9136], ["Nd", 0.6227, 0.3448, 0.7317], ["Al", 0.2737, 0.9144, 0.8921], ["Al", 0.4611, 0.5865, 0.8118], ["O", 0.3269, 0.1459, 0.9625], ["O", 0.4587, 0.4429, 0.9632], ["Al", 0.7855, 0.9799, 0.7609], ["O", 0.1475, 0.8423, 0.9623], ["N", 0.8426, 0.6944, 0.9602], ["Al", 0.877, 0.6007, 0.7848], ["O", 0.6808, 0.5116, 0.8681], ["O", 0.1376, 0.6801, 0.7156], ["Nd", 0.7108, 0.5436, 0.918], ["O", 0.2851, 0.7742, 0.907], ["O", 0.6429, 0.3074, 0.6175], ["N", 0.9106, 0.0771, 0.6692], ["O", 0.7003, 0.4373, 0.6653], ["Al", 0.7842, 0.7695, 0.8097], ["O", 0.0471, 0.2109, 0.9139], ["O", 0.1987, 0.3001, 0.7248], ["O", 0.6546, 0.9094, 0.8801], ["Al", 0.3383, 0.346, 0.6297], ["Al", 0.7775, 0.4633, 0.6318], ["Nd", 0.436, 0.4683, 0.8793], ["Al", 0.4804, 0.297, 0.9485], ["Al", 0.1754, 0.002, 0.6307], ["O", 0.547, 0.7755, 0.801], ["Al", 0.9947, 0.6782, 0.9509], ["O", 0.3, 0.5025, 0.915], ["O", 0.9345, 0.1897, 0.8298], ["Nd", 0.6116, 0.6634, 0.7546], ["Nd", 0.0023, 0.3127, 0.6456], ["Nd", 0.1228, 0.0944, 0.6966], ["Nd", 0.587, 0.3582, 0.8089], ["Al", 0.5961, 0.0213, 0.7408], ["O", 0.0047, 0.4434, 0.8674], ["O", 0.6294, 0.5999, 0.8065], ["N", 0.0084, 0.0188, 0.9594], ["O", 0.717, 0.5193, 0.7645], ["Al", 0.3265, 0.4765, 0.9497], ["O", 0.4768, 0.2187, 0.7678], ["O", 0.9372, 0.4725, 0.6206], ["N", 0.6954, 0.8373, 0.6218], ["Al", 0.7063, 0.569, 0.6881], ["O", 0.1863, 0.0241, 0.7646], ["O", 0.6744, 0.6805, 0.6681], ["Nd", 0.9663, 0.3041, 0.7225]]}, "structure_after_r2scan": {"lattice_angstrom": [[9.567, 5.524, 0.0], [-9.567, 5.524, 0.0], [0.0, 0.0, 48.342]], "sites_fractional": [["Ga", 0.9858, 0.4915, 0.5841], ["Ga", 0.1669, 0.8336, 0.5817], ["Ga", 0.0029, 0.9968, 0.5822], ["Ga", 0.1645, 0.3307, 0.5799], ["Ga", 0.3305, 0.6636, 0.5746], ["Ga", 0.3333, 0.1696, 0.5798], ["Ga", 0.5038, 0.5036, 0.5799], ["Ga", 0.6773, 0.8393, 0.5839], ["Ga", 0.498, 0.9995, 0.5746], ["Ga", 0.6597, 0.3259, 0.5811], ["Ga", 0.83, 0.6628, 0.581], ["Ga", 0.8351, 0.1595, 0.5806], ["N", 0.1601, 0.6604, 0.5693], ["N", 0.3339, 0.0031, 0.5662], ["N", 0.1674, 0.1673, 0.5664], ["N", 0.3344, 0.4995, 0.5666], ["N", 0.5006, 0.8321, 0.5682], ["N", 0.4991, 0.3347, 0.5669], ["N", 0.6668, 0.6686, 0.5672], ["N", 0.837, 0.9973, 0.5661], ["N", 0.6679, 0.1636, 0.5672], ["N", 0.8275, 0.4946, 0.5674], ["N", 0.9987, 0.826, 0.5674], ["N", 0.999, 0.3348, 0.5682], ["Ga", 0.1629, 0.6654, 0.5271], ["Ga", 0.332, 0.0008, 0.5259], ["Ga", 0.1657, 0.1659, 0.5267], ["Ga", 0.3336, 0.498, 0.526], ["Ga", 0.5026, 0.8334, 0.5261], ["Ga", 0.5, 0.3336, 0.5268], ["Ga", 0.6675, 0.6675, 0.5272], ["Ga", 0.8344, 0.9994, 0.527], ["Ga", 0.669, 0.1683, 0.5264], ["Ga", 0.8329, 0.5, 0.5273], ["Ga", 0.9988, 0.8325, 0.5274], ["Ga", 0.9998, 0.334, 0.5275], ["N", 0.0, 0.5, 0.5134], ["N", 0.1667, 0.8333, 0.5134], ["N", 0.0, 0.0, 0.5134], ["N", 0.1667, 0.3333, 0.5134], ["N", 0.3333, 0.6667, 0.5134], ["N", 0.3333, 0.1667, 0.5134], ["N", 0.5, 0.5, 0.5134], ["N", 0.6667, 0.8333, 0.5134], ["N", 0.5, 0.0, 0.5134], ["N", 0.6667, 0.3333, 0.5134], ["N", 0.8333, 0.6667, 0.5134], ["N", 0.8333, 0.1667, 0.5134], ["Ga", 0.0, 0.5, 0.4729], ["Ga", 0.1667, 0.8333, 0.4729], ["Ga", 0.0, 0.0, 0.4729], ["Ga", 0.1667, 0.3333, 0.4729], ["Ga", 0.3333, 0.6667, 0.4729], ["Ga", 0.3333, 0.1667, 0.4729], ["Ga", 0.5, 0.5, 0.4729], ["Ga", 0.6667, 0.8333, 0.4729], ["Ga", 0.5, 0.0, 0.4729], ["Ga", 0.6667, 0.3333, 0.4729], ["Ga", 0.8333, 0.6667, 0.4729], ["Ga", 0.8333, 0.1667, 0.4729], ["N", 0.1667, 0.6667, 0.4597], ["N", 0.3333, 1.0, 0.4597], ["N", 0.1667, 0.1667, 0.4597], ["N", 0.3333, 0.5, 0.4597], ["N", 0.5, 0.8333, 0.4597], ["N", 0.5, 0.3333, 0.4597], ["N", 0.6667, 0.6667, 0.4597], ["N", 0.8333, 1.0, 0.4597], ["N", 0.6667, 0.1667, 0.4597], ["N", 0.8333, 0.5, 0.4597], ["N", 0.0, 0.8333, 0.4597], ["N", 1.0, 0.3333, 0.4597], ["Ga", 0.1667, 0.6667, 0.4192], ["Ga", 0.3333, 1.0, 0.4192], ["Ga", 0.1667, 0.1667, 0.4192], ["Ga", 0.3333, 0.5, 0.4192], ["Ga", 0.5, 0.8333, 0.4192], ["Ga", 0.5, 0.3333, 0.4192], ["Ga", 0.6667, 0.6667, 0.4192], ["Ga", 0.8333, 1.0, 0.4192], ["Ga", 0.6667, 0.1667, 0.4192], ["Ga", 0.8333, 0.5, 0.4192], ["Ga", 0.0, 0.8333, 0.4192], ["Ga", 1.0, 0.3333, 0.4192], ["N", 0.0, 0.5, 0.406], ["N", 0.1667, 0.8333, 0.406], ["N", 0.0, 0.0, 0.406], ["N", 0.1667, 0.3333, 0.406], ["N", 0.3333, 0.6667, 0.406], ["N", 0.3333, 0.1667, 0.406], ["N", 0.5, 0.5, 0.406], ["N", 0.6667, 0.8333, 0.406], ["N", 0.5, 0.0, 0.406], ["N", 0.6667, 0.3333, 0.406], ["N", 0.8333, 0.6667, 0.406], ["N", 0.8333, 0.1667, 0.406], ["Ga", 0.0, 0.5, 0.3655], ["Ga", 0.1667, 0.8333, 0.3655], ["Ga", 0.0, 0.0, 0.3655], ["Ga", 0.1667, 0.3333, 0.3655], ["Ga", 0.3333, 0.6667, 0.3655], ["Ga", 0.3333, 0.1667, 0.3655], ["Ga", 0.5, 0.5, 0.3655], ["Ga", 0.6667, 0.8333, 0.3655], ["Ga", 0.5, 0.0, 0.3655], ["Ga", 0.6667, 0.3333, 0.3655], ["Ga", 0.8333, 0.6667, 0.3655], ["Ga", 0.8333, 0.1667, 0.3655], ["N", 0.1667, 0.6667, 0.3523], ["N", 0.3333, 1.0, 0.3523], ["N", 0.1667, 0.1667, 0.3523], ["N", 0.3333, 0.5, 0.3523], ["N", 0.5, 0.8333, 0.3523], ["N", 0.5, 0.3333, 0.3523], ["N", 0.6667, 0.6667, 0.3523], ["N", 0.8333, 1.0, 0.3523], ["N", 0.6667, 0.1667, 0.3523], ["N", 0.8333, 0.5, 0.3523], ["N", 0.0, 0.8333, 0.3523], ["N", 1.0, 0.3333, 0.3523], ["H", 0.3333, 1.0, 0.3312], ["H", 0.1667, 0.1667, 0.3312], ["H", 0.3333, 0.5, 0.3312], ["H", 0.5, 0.8333, 0.3312], ["H", 0.6667, 0.6667, 0.3312], ["H", 0.6667, 0.1667, 0.3312], ["H", 0.8333, 0.5, 0.3312], ["H", 0.0, 0.8333, 0.3312], ["H", 1.0, 0.3333, 0.3312], ["Ga", 0.0012, 0.5028, 0.9975], ["Ga", 0.1644, 0.8333, 0.0009], ["Ga", 0.0009, 0.001, 0.9991], ["Ga", 0.1681, 0.3361, 0.0024], ["Ga", 0.3361, 0.6645, 0.999], ["Ga", 0.3337, 0.1686, 0.0011], ["Ga", 0.4983, 0.4966, 0.0004], ["Ga", 0.6703, 0.8362, 0.9964], ["Ga", 0.5031, 0.004, 0.0067], ["Ga", 0.669, 0.3394, 0.9977], ["Ga", 0.8307, 0.6682, 0.998], ["Ga", 0.8384, 0.1703, 0.9999], ["N", 0.1714, 0.6691, 0.0123], ["N", 0.3335, 0.0003, 0.0135], ["N", 0.1677, 0.1674, 0.0138], ["N", 0.3351, 0.5008, 0.0144], ["N", 0.5033, 0.8354, 0.0119], ["N", 0.501, 0.3317, 0.0138], ["N", 0.6629, 0.6679, 0.0121], ["N", 0.8336, 0.0014, 0.0126], ["N", 0.6712, 0.1706, 0.013], ["N", 0.8339, 0.5032, 0.0131], ["N", 0.0002, 0.8358, 0.0139], ["N", 0.0015, 0.3376, 0.0138], ["Ga", 0.1665, 0.6659, 0.0529], ["Ga", 0.3314, 0.9997, 0.0545], ["Ga", 0.166, 0.1662, 0.0539], ["Ga", 0.3339, 0.4999, 0.0541], ["Ga", 0.5009, 0.8314, 0.0536], ["Ga", 0.501, 0.3337, 0.0537], ["Ga", 0.6669, 0.667, 0.0527], ["Ga", 0.8334, 0.9999, 0.053], ["Ga", 0.6698, 0.17, 0.054], ["Ga", 0.8337, 0.5011, 0.0528], ["Ga", 0.9988, 0.8332, 0.0535], ["Ga", 0.0001, 0.3349, 0.0537], ["N", 0.0, 0.5, 0.067], ["N", 0.1667, 0.8333, 0.067], ["N", 0.0, 0.0, 0.067], ["N", 0.1667, 0.3333, 0.067], ["N", 0.3333, 0.6667, 0.067], ["N", 0.3333, 0.1667, 0.067], ["N", 0.5, 0.5, 0.067], ["N", 0.6667, 0.8333, 0.067], ["N", 0.5, 0.0, 0.067], ["N", 0.6667, 0.3333, 0.067], ["N", 0.8333, 0.6667, 0.067], ["N", 0.8333, 0.1667, 0.067], ["Ga", 0.0, 0.5, 0.1074], ["Ga", 0.1667, 0.8333, 0.1074], ["Ga", 0.0, 0.0, 0.1074], ["Ga", 0.1667, 0.3333, 0.1074], ["Ga", 0.3333, 0.6667, 0.1074], ["Ga", 0.3333, 0.1667, 0.1074], ["Ga", 0.5, 0.5, 0.1074], ["Ga", 0.6667, 0.8333, 0.1074], ["Ga", 0.5, 0.0, 0.1074], ["Ga", 0.6667, 0.3333, 0.1074], ["Ga", 0.8333, 0.6667, 0.1074], ["Ga", 0.8333, 0.1667, 0.1074], ["N", 0.1667, 0.6667, 0.1207], ["N", 0.3333, 1.0, 0.1207], ["N", 0.1667, 0.1667, 0.1207], ["N", 0.3333, 0.5, 0.1207], ["N", 0.5, 0.8333, 0.1207], ["N", 0.5, 0.3333, 0.1207], ["N", 0.6667, 0.6667, 0.1207], ["N", 0.8333, 1.0, 0.1207], ["N", 0.6667, 0.1667, 0.1207], ["N", 0.8333, 0.5, 0.1207], ["N", 0.0, 0.8333, 0.1207], ["N", 1.0, 0.3333, 0.1207], ["Ga", 0.1667, 0.6667, 0.1612], ["Ga", 0.3333, 1.0, 0.1612], ["Ga", 0.1667, 0.1667, 0.1612], ["Ga", 0.3333, 0.5, 0.1612], ["Ga", 0.5, 0.8333, 0.1612], ["Ga", 0.5, 0.3333, 0.1612], ["Ga", 0.6667, 0.6667, 0.1612], ["Ga", 0.8333, 1.0, 0.1612], ["Ga", 0.6667, 0.1667, 0.1612], ["Ga", 0.8333, 0.5, 0.1612], ["Ga", 0.0, 0.8333, 0.1612], ["Ga", 1.0, 0.3333, 0.1612], ["N", 0.0, 0.5, 0.1744], ["N", 0.1667, 0.8333, 0.1744], ["N", 0.0, 0.0, 0.1744], ["N", 0.1667, 0.3333, 0.1744], ["N", 0.3333, 0.6667, 0.1744], ["N", 0.3333, 0.1667, 0.1744], ["N", 0.5, 0.5, 0.1744], ["N", 0.6667, 0.8333, 0.1744], ["N", 0.5, 0.0, 0.1744], ["N", 0.6667, 0.3333, 0.1744], ["N", 0.8333, 0.6667, 0.1744], ["N", 0.8333, 0.1667, 0.1744], ["Ga", 0.0, 0.5, 0.2149], ["Ga", 0.1667, 0.8333, 0.2149], ["Ga", 0.0, 0.0, 0.2149], ["Ga", 0.1667, 0.3333, 0.2149], ["Ga", 0.3333, 0.6667, 0.2149], ["Ga", 0.3333, 0.1667, 0.2149], ["Ga", 0.5, 0.5, 0.2149], ["Ga", 0.6667, 0.8333, 0.2149], ["Ga", 0.5, 0.0, 0.2149], ["Ga", 0.6667, 0.3333, 0.2149], ["Ga", 0.8333, 0.6667, 0.2149], ["Ga", 0.8333, 0.1667, 0.2149], ["N", 0.1667, 0.6667, 0.2281], ["N", 0.3333, 1.0, 0.2281], ["N", 0.1667, 0.1667, 0.2281], ["N", 0.3333, 0.5, 0.2281], ["N", 0.5, 0.8333, 0.2281], ["N", 0.5, 0.3333, 0.2281], ["N", 0.6667, 0.6667, 0.2281], ["N", 0.8333, 1.0, 0.2281], ["N", 0.6667, 0.1667, 0.2281], ["N", 0.8333, 0.5, 0.2281], ["N", 0.0, 0.8333, 0.2281], ["N", 1.0, 0.3333, 0.2281], ["H", 0.3333, 1.0, 0.2492], ["H", 0.1667, 0.1667, 0.2492], ["H", 0.3333, 0.5, 0.2492], ["H", 0.5, 0.8333, 0.2492], ["H", 0.6667, 0.6667, 0.2492], ["H", 0.6667, 0.1667, 0.2492], ["H", 0.8333, 0.5, 0.2492], ["H", 0.0, 0.8333, 0.2492], ["H", 1.0, 0.3333, 0.2492], ["Al", 0.1703, 0.0066, 0.9475], ["Al", 0.2854, 0.2156, 0.8372], ["O", 0.3977, 0.1705, 0.7128], ["O", 0.9482, 0.1455, 0.7594], ["O", 0.4887, 0.3513, 0.9141], ["N", 0.0805, 0.4331, 0.7647], ["N", 0.8331, 0.4581, 0.807], ["O", 0.4752, 0.6609, 0.8458], ["O", 0.5742, 0.6421, 0.9104], ["O", 0.3981, 0.5062, 0.7753], ["Al", 0.0184, 0.83, 0.8972], ["Al", 0.827, 0.34, 0.9477], ["O", 0.533, 0.9516, 0.834], ["Nd", 0.105, 0.5311, 0.9086], ["O", 0.5649, 0.5206, 0.713], ["O", 0.7244, 0.2151, 0.7298], ["Al", 0.8089, 0.8967, 0.8787], ["O", 0.3675, 0.6429, 0.9626], ["O", 0.7814, 0.6138, 0.6186], ["O", 0.8702, 0.2053, 0.9615], ["Nd", 0.2137, 0.6746, 0.7612], ["Al", 0.5107, 0.0927, 0.8485], ["O", 0.6768, 0.2402, 0.8453], ["N", 0.1721, 0.9956, 0.9098], ["O", 0.9272, 0.7363, 0.8155], ["O", 0.8401, 0.5916, 0.7102], ["O", 0.2569, 0.2396, 0.8713], ["Al", 0.5959, 0.8436, 0.8478], ["O", 0.5381, 0.0319, 0.6741], ["O", 0.6923, 0.857, 0.9583], ["N", 0.9868, 0.5121, 0.9589], ["Al", 0.9977, 0.7116, 0.725], ["O", 0.4956, 0.5084, 0.6193], ["O", 0.237, 0.0134, 0.666], ["O", 0.3873, 0.1324, 0.8301], ["N", 0.6644, 0.0461, 0.7792], ["O", 0.4367, 0.0319, 0.88], ["Al", 0.1258, 0.1309, 0.8941], ["O", 0.1962, 0.3591, 0.6175], ["N", 0.0236, 0.9971, 0.62], ["Nd", 0.3257, 0.8637, 0.6924], ["Nd", 0.6611, 0.905, 0.6839], ["O", 0.849, 0.3408, 0.9125], ["O", 0.3287, 0.1854, 0.6188], ["O", 0.332, 0.3263, 0.666], ["O", 0.8506, 0.1384, 0.617], ["Nd", 0.8887, 0.5608, 0.8504], ["O", 0.123, 0.097, 0.8207], ["O", 0.1704, 0.3388, 0.9637], ["Al", 0.5096, 0.9104, 0.7976], ["O", 0.1093, 0.4207, 0.6859], ["O", 0.9746, 0.0546, 0.8719], ["N", 0.7841, 0.8851, 0.8389], ["Al", 0.8712, 0.0009, 0.634], ["N", 0.8452, 0.8634, 0.7757], ["Nd", 0.8639, 0.2729, 0.7938], ["Nd", 0.4956, 0.7797, 0.9214], ["O", 0.4181, 0.7229, 0.6902], ["Nd", 0.1932, 0.2939, 0.7722], ["Al", 0.0187, 0.1904, 0.9486], ["Al", 0.0134, 0.8968, 0.7583], ["O", 0.2153, 0.8767, 0.6171], ["O", 0.3852, 0.3898, 0.8248], ["Al", 0.6625, 0.6679, 0.6329], ["O", 0.4202, 0.9675, 0.7381], ["O", 0.327, 0.8579, 0.7945], ["N", 0.6742, 0.9127, 0.7314], ["Al", 0.9571, 0.0586, 0.8352], ["Nd", 0.4829, 0.1976, 0.6653], ["N", 0.0255, 0.7314, 0.764], ["Nd", 0.1745, 0.9073, 0.8143], ["Nd", 0.3375, 0.4856, 0.6975], ["O", 0.017, 0.8847, 0.7209], ["O", 0.1155, 0.8298, 0.866], ["Nd", 0.8427, 0.227, 0.873], ["N", 0.8581, 0.8262, 0.907], ["N", 0.6565, 0.3235, 0.9591], ["Al", 0.3604, 0.0905, 0.747], ["Al", 0.8443, 0.8528, 0.945], ["O", 0.9878, 0.6706, 0.913], ["Nd", 0.632, 0.3609, 0.7326], ["Al", 0.2745, 0.9129, 0.8909], ["Al", 0.4651, 0.586, 0.811], ["O", 0.3304, 0.1473, 0.962], ["O", 0.4579, 0.441, 0.9633], ["Al", 0.7895, 0.988, 0.763], ["O", 0.1491, 0.8438, 0.9621], ["N", 0.8455, 0.6973, 0.9599], ["Al", 0.8779, 0.608, 0.7852], ["O", 0.6865, 0.5206, 0.8692], ["O", 0.142, 0.6945, 0.7167], ["Nd", 0.7145, 0.5507, 0.9171], ["O", 0.2852, 0.7735, 0.9066], ["O", 0.6403, 0.3065, 0.6185], ["N", 0.9171, 0.0815, 0.6697], ["O", 0.6946, 0.438, 0.6666], ["Al", 0.792, 0.7794, 0.8108], ["O", 0.0562, 0.2155, 0.9141], ["O", 0.1885, 0.2847, 0.7246], ["O", 0.6576, 0.9145, 0.8826], ["Al", 0.3394, 0.3488, 0.6309], ["Al", 0.7743, 0.4601, 0.6334], ["Nd", 0.4461, 0.4738, 0.878], ["Al", 0.4845, 0.2993, 0.9476], ["Al", 0.1808, 0.0012, 0.6316], ["O", 0.512, 0.7536, 0.7934], ["Al", 0.9965, 0.6792, 0.95], ["O", 0.3026, 0.5088, 0.9141], ["O", 0.9388, 0.2019, 0.8295], ["Nd", 0.6141, 0.671, 0.7556], ["Nd", 0.007, 0.313, 0.6474], ["Nd", 0.1168, 0.0933, 0.6951], ["Nd", 0.5877, 0.3682, 0.8071], ["Al", 0.6094, 0.0373, 0.7424], ["O", 0.0064, 0.4542, 0.8666], ["O", 0.6388, 0.6128, 0.8076], ["N", 0.0109, 0.0205, 0.9594], ["O", 0.7178, 0.5289, 0.7653], ["Al", 0.3292, 0.4776, 0.9483], ["O", 0.4843, 0.2311, 0.7676], ["O", 0.9342, 0.4661, 0.6219], ["N", 0.6998, 0.8394, 0.6217], ["Al", 0.7059, 0.5755, 0.6889], ["O", 0.1934, 0.0369, 0.764], ["O", 0.6848, 0.6919, 0.6684], ["Nd", 0.9743, 0.3093, 0.7249]]}, "definitions": "The barrier for holes is the channel's valence edge less the insulator's, and that for electrons is the insulator's conduction edge less the channel's. By our own rule, the glass's valence edge passes over one filled level for every 20 anions, which in oxides usually puts it 0.2 to 0.7 eV under the highest, and with nitrogen can put it further. Its conduction edge passes over up to as many empty levels that are spread over fewer than ten atoms.", "run_times": ["r²SCAN and HSE06 on the channel's crystal in our DFT code (4 atoms): 11 s on 16 vCPUs (Intel Xeon).", "melt, quench and vibrations of the glass with PET-MAD, 6 runs (111 atoms): 2,066 to 3,667 s each on 4 vCPUs (AMD EPYC).", "r²SCAN relaxation of the glass in our DFT code, 6 runs (111 atoms): 195 to 579 s each on 16 vCPUs (AMD EPYC, Intel Xeon).", "levels of the glass in our DFT code, once with HSE06 and twice with dielectric-dependent PBE0, 6 runs (111 atoms): 138 to 622 s each on 16 vCPUs (AMD EPYC, Intel Xeon).", "melt and quench of the insulator on the channel with PET-MAD, 10 runs (294 atoms): 1,301 to 6,378 s each on 16 vCPUs (AMD EPYC).", "r²SCAN relaxation of the stack in our DFT code, 10 runs (384 atoms): 486 to 2,043 s each on 16 vCPUs (AMD EPYC, Intel Xeon)."]}